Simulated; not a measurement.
{"material": "amorphous Si₇₆Al₂₄ oxide", "family": "silicate glasses and oxynitrides", "design": {"base": "Si", "second": "Al", "second_percent": 24, "third": null, "third_percent": 0, "fourth": null, "fourth_percent": 0, "nitrogen": 0}, "nominal_atomic_percent": {"Al": 8.33, "O": 65.28, "Si": 26.39}, "method": "One cell of this glass, which learned potentials quenched from the melt and DFT then relaxed. One cell's values scatter about the glass's. Springs kept the hot anions from pairing. So fast a quench leaves more disorder than a real glass has, and the composition may really crystallise or unmix. VASP then calculated the cells in r²SCAN+rVV10 at one k-point, without spin. A learned potential proposes how the ions follow a strain or a field, and directions in which it slides are pinned. That can leave one cell's modulus a fifth too high. The moduli are Voigt's averages, an upper bound. Neighbours are counted within 1.32 times the cation's usual distance to its three nearest anions, and their means are over the cations. The mean bond length averages each kind of bond's median. The formation energy is from the elements' crystals and molecules, with no correction. The electrons' responses are plain r²SCAN's. The spectrum is of independent electrons on a finer mesh, with the empty bands raised by HSE06's shift. Tauc's line is fitted where α is 30,000 to 200,000 per cm, and no gap is given where it ends well below the cells' lowest transitions. The index is at 633 nm, from ε∞ in a finite field, with that spectrum's dispersion.", "check_against_measurements": {"summary": "Against measurements on dense films and bulk glasses of oxides and oxynitrides, this method's mean error, and its root-mean-square error in a change, were: density 1% low and 5% (45 cases); Young's modulus 18% low and 21% (29 cases); index 1% high and 3% (34 cases); dielectric constant κ 3% low and 37% (76 cases); Tauc gap 13% low and 23% (31 cases, and 1 with no value). Over amorphous materials of all sorts, they were 1% high and 2% for 50 bond lengths, and 1% high and 13% for 53 coordination numbers. No formation energy or thermal conductivity was compared.", "properties": {"density": {"bar": "met", "least_change_taken_as_resolved": "12%"}, "Young's modulus": {"bar": "missed, with an error in a change of 21% (23% among films), against a bar of 11% and 64% for predicting no change", "least_change_taken_as_resolved": "26%"}, "refractive index": {"bar": "missed, with an error in a change of 4.1% among films, against a bar of 3.5% and 19% for predicting no change", "least_change_taken_as_resolved": "7%"}, "dielectric constant κ": {"bar": "missed, with an error in a change of 37% (45% among films), against a bar of 15% and 90% for predicting no change", "least_change_taken_as_resolved": "45%"}, "Tauc gap": {"bar": "missed, with an error in a change of 23%, against a bar of 9% and 39% for predicting no change", "least_change_taken_as_resolved": "26%"}, "mean bond length": {"bar": "missed, with an error in a change of 2.7% among films, against a bar of 2% and 22% for predicting no change", "least_change_taken_as_resolved": "4%"}, "mean coordination number": {"bar": "missed, with an error in a change of 13% (15% among films), against a bar of 10% and 69% for predicting no change", "least_change_taken_as_resolved": "17%"}}}, "atoms_in_the_cell": {"Al": 8, "O": 64, "Si": 26}, "density_g_per_cm3": 2.234, "youngs_modulus_gpa": 65.148, "mean_coordination": 4.0, "mean_bond_length_angstrom": 1.645, "formation_energy_ev_per_atom": -2.959, "static_dielectric_constant": 4.211, "refractive_index": 1.477, "tauc_gap_ev": 6.508, "bulk_modulus_gpa": 40.057, "shear_modulus_gpa": 26.506, "electronic_dielectric_constant": 2.157, "hse06_gap_between_levels_at_gamma_ev": 6.005, "failures": [], "structure_from_the_learned_potential": {"cubic_cell_side_angstrom": 11.403, "positions_angstrom": {"Al": [[0.099, 5.817, 1.03], [7.27, 0.332, 8.901], [7.759, 9.834, 4.823], [5.604, 10.332, 2.939], [2.249, 9.3, 4.549], [2.772, 0.498, 3.815], [10.704, 5.237, 8.04], [11.213, 3.07, 10.958]], "O": [[11.092, 11.174, 6.939], [6.358, 4.438, 5.467], [4.007, 10.284, 9.785], [0.936, 5.103, 7.574], [3.527, 1.448, 9.964], [5.702, 5.673, 10.966], [6.457, 10.994, 4.466], [10.556, 1.174, 1.902], [0.716, 6.825, 11.191], [9.258, 3.061, 11.302], [9.866, 9.702, 8.648], [5.105, 8.685, 3.012], [1.834, 10.949, 5.194], [7.61, 8.628, 3.628], [0.64, 10.656, 1.298], [9.124, 5.127, 4.056], [3.063, 11.216, 0.67], [7.84, 1.115, 0.926], [6.739, 7.404, 1.298], [2.741, 7.887, 9.789], [1.193, 5.815, 4.947], [9.749, 4.985, 6.634], [2.935, 6.504, 6.836], [10.346, 7.112, 5.054], [1.409, 1.748, 6.361], [3.508, 8.76, 5.571], [2.585, 10.203, 3.0], [8.594, 0.414, 7.855], [4.519, 0.287, 3.354], [0.624, 9.314, 10.175], [10.103, 10.949, 11.051], [2.709, 3.995, 5.887], [3.738, 2.393, 7.608], [5.119, 3.558, 9.562], [8.448, 3.344, 2.341], [5.871, 1.228, 8.69], [6.03, 2.37, 3.691], [4.515, 8.372, 7.993], [0.981, 8.311, 4.091], [1.58, 1.545, 3.111], [0.375, 1.473, 11.005], [8.401, 2.779, 4.877], [7.403, 10.83, 10.343], [7.85, 6.614, 5.781], [7.673, 4.393, 9.627], [5.398, 0.6, 0.036], [6.693, 3.392, 0.365], [9.859, 6.54, 8.884], [11.383, 6.363, 2.633], [7.572, 7.255, 10.148], [6.155, 1.73, 5.946], [10.467, 3.994, 9.448], [2.259, 8.674, 0.81], [5.345, 6.878, 6.047], [0.356, 4.188, 0.664], [10.773, 3.101, 3.598], [8.867, 9.936, 6.094], [9.74, 8.375, 10.913], [6.267, 6.347, 3.644], [5.222, 8.219, 10.626], [10.989, 0.732, 4.559], [3.708, 1.551, 5.104], [9.41, 5.721, 11.252], [6.645, 10.352, 1.57]], "Si": [[11.381, 1.637, 3.247], [2.883, 2.452, 6.265], [1.543, 8.129, 10.839], [10.435, 9.629, 10.165], [1.908, 5.361, 6.326], [3.987, 0.147, 10.803], [9.6, 10.656, 7.35], [2.144, 10.139, 1.435], [6.309, 7.172, 11.162], [9.242, 3.575, 3.731], [6.8, 2.948, 5.046], [6.236, 4.252, 10.468], [6.428, 7.764, 2.862], [6.845, 11.353, 0.363], [0.275, 6.886, 4.128], [11.135, 0.376, 0.592], [4.585, 2.149, 8.941], [4.126, 8.678, 9.528], [9.165, 7.055, 10.223], [9.121, 4.39, 10.315], [0.593, 0.451, 5.804], [4.04, 7.649, 6.598], [5.402, 1.109, 4.568], [8.003, 2.686, 0.981], [9.295, 5.957, 5.454], [6.435, 6.052, 5.23]]}}, "structure_relaxed_by_dft": {"cubic_cell_side_angstrom": 11.356, "positions_angstrom": {"Al": [[11.341, 5.788, 0.986], [7.271, 0.356, 8.884], [7.726, 9.779, 4.817], [5.563, 10.247, 2.927], [2.254, 9.271, 4.523], [2.776, 0.509, 3.763], [10.673, 5.188, 8.013], [11.186, 3.031, 10.907]], "O": [[11.072, 11.146, 6.914], [6.35, 4.39, 5.492], [3.965, 10.25, 9.715], [0.94, 5.035, 7.519], [3.508, 1.464, 9.916], [5.668, 5.666, 10.924], [6.409, 10.911, 4.46], [10.506, 1.204, 1.891], [0.678, 6.773, 11.117], [9.223, 3.027, 11.255], [9.835, 9.655, 8.611], [5.07, 8.597, 3.0], [1.831, 10.921, 5.147], [7.575, 8.566, 3.638], [0.594, 10.58, 1.337], [9.044, 5.13, 4.058], [2.986, 11.168, 0.633], [7.796, 1.092, 0.945], [6.741, 7.357, 1.298], [2.738, 7.832, 9.748], [1.125, 5.743, 4.881], [9.702, 4.971, 6.615], [2.838, 6.549, 6.76], [10.286, 7.119, 5.04], [1.416, 1.78, 6.311], [3.535, 8.786, 5.546], [2.596, 10.156, 2.977], [8.61, 0.464, 7.863], [4.515, 0.287, 3.302], [0.63, 9.281, 10.141], [10.05, 10.925, 11.004], [2.751, 4.015, 5.826], [3.743, 2.387, 7.553], [5.096, 3.571, 9.506], [8.425, 3.34, 2.336], [5.868, 1.239, 8.674], [6.048, 2.35, 3.676], [4.513, 8.322, 7.957], [1.006, 8.257, 4.071], [1.586, 1.558, 3.065], [0.417, 1.442, 10.963], [8.407, 2.75, 4.875], [7.368, 10.768, 10.3], [7.793, 6.605, 5.802], [7.655, 4.402, 9.598], [5.353, 0.569, 0.059], [6.664, 3.372, 0.359], [9.847, 6.49, 8.876], [11.249, 6.375, 2.583], [7.553, 7.224, 10.107], [6.149, 1.682, 5.933], [10.44, 3.958, 9.413], [2.236, 8.607, 0.816], [5.274, 6.802, 6.013], [0.314, 4.157, 0.68], [10.755, 3.144, 3.587], [8.817, 9.925, 6.092], [9.701, 8.354, 10.895], [6.258, 6.269, 3.636], [5.213, 8.22, 10.594], [10.948, 0.764, 4.53], [3.708, 1.547, 5.058], [9.407, 5.701, 11.248], [6.621, 10.267, 1.574]], "Si": [[11.346, 1.677, 3.223], [2.897, 2.468, 6.21], [1.529, 8.069, 10.79], [10.394, 9.602, 10.131], [1.881, 5.343, 6.256], [3.946, 0.15, 10.747], [9.58, 10.638, 7.334], [2.11, 10.078, 1.428], [6.288, 7.155, 11.12], [9.212, 3.582, 3.727], [6.803, 2.908, 5.05], [6.211, 4.249, 10.426], [6.41, 7.69, 2.861], [6.807, 11.281, 0.372], [0.241, 6.859, 4.081], [11.089, 0.373, 0.603], [4.573, 2.158, 8.896], [4.11, 8.645, 9.486], [9.143, 7.033, 10.199], [9.101, 4.37, 10.287], [0.603, 0.474, 5.769], [4.009, 7.633, 6.557], [5.394, 1.088, 4.537], [7.97, 2.662, 0.988], [9.242, 5.961, 5.452], [6.401, 5.998, 5.23]]}}, "run_times": ["melt and quench on the learned potential PET-MAD-S 1.6, 6 runs (98 atoms): 2,923 to 3,448 s each on 4 vCPUs (Intel Xeon).", "r²SCAN+rVV10 relaxation in VASP, 6 runs (98 atoms): 267 to 419 s each on 16 vCPUs (AMD EPYC, Intel Xeon).", "r²SCAN response to a field in VASP, 4 runs (98 atoms): 733 to 1,367 s each on 16 vCPUs (AMD EPYC, Intel Xeon).", "r²SCAN+rVV10 force constants in VASP, 4 runs (98 atoms): 367 to 685 s each on 16 vCPUs (AMD EPYC, Intel Xeon).", "r²SCAN+rVV10 elastic constants in VASP, 6 runs (98 atoms): 720 to 1,055 s each on 16 vCPUs (AMD EPYC, Intel Xeon).", "HSE06 levels in VASP, 4 runs (98 atoms): 103 to 165 s each on 16 vCPUs (AMD EPYC, Intel Xeon).", "r²SCAN optical spectrum in VASP, 4 runs (98 atoms): 388 to 696 s each on 16 vCPUs (AMD EPYC, Intel Xeon).", "r²SCAN response to a field in VASP (again, by damped steps, as the Born charges had missed their sum rule), 3 runs (98 atoms): 892 to 2,773 s each on 16 vCPUs (AMD EPYC, Intel Xeon)."]}